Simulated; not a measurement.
{"formula": "CsYZnO3", "space_group": "Cmcm", "property": "Bader charges", "method": {"name": "r²SCAN, with Bader's analysis of the density", "program": "our DFT code", "known_error": "In our tests on over 100 crystals, our DFT code's and VASP's mean charges of an element differed by 0.01 e in the median, and by about 0.3 e at most, in perchlorates, where our DFT code's match a calculation with all the electrons."}, "notes": ["A Bader charge is not an oxidation state: in a salt it's usually smaller, and in an alloy it also counts how the atoms share the space.", "Our own script averages the atoms' charges, and gives any maximum of the density on a bond between two like atoms of a non-metal or metalloid to those atoms.", "The remaining notes are on the crystal's structure and ground state.", "The gap in r²SCAN is typically 20 to 30% too narrow, by our tests."], "values": {"mean_charges_e": {"Cs": 0.84, "Y": 2.2, "Zn": 1.15, "O": -1.4}, "mean_basin_volumes_Å3": {"Cs": 34.2, "Y": 12.7, "Zn": 10.8, "O": 17.0}}, "structure": {"cell": {"a": 3.563, "b": 13.382, "c": 9.116}, "sites": [["Cs", "4c", 0, 0.2754, 0.25], ["Y", "4a", 0, 0, 0], ["Zn", "4c", 0, 0.5529, 0.25], ["O", "4c", 0, 0.9709, 0.25], ["O", "8f", 0, 0.3975, 0.5546]], "relaxed_in": "r²SCAN", "starting_structure": "a calculated one, made by putting other elements into a structure from the Materials Project or the Crystallography Open Database and relaxing it with the learned potential PET-OMat"}, "ground_state": {"method": "r²SCAN", "program": "our DFT code", "energy_above_hull_meV_per_atom": 22, "magnetic_order": "none"}, "run_times": {"this_property": ["Our DFT code, r²SCAN single point with Bader charges (12 atoms, 180 k-points): 27 s on 4 vCPUs (Intel Xeon)."]}}